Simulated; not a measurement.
{"conductor": "Cu (fcc)", "boundary": "Σ5 (670)/(9-20)[001] asymmetric tilt boundary", "disorientation_deg": 36.9, "series": ["The resistance of grain boundaries in Cu (fcc): the misorientation of the (310) twin, on other planes through [001]", "The resistance of the Σ5 (670)/(9-20)[001] asymmetric tilt boundary in cubic conductors"], "method": "Landauer transmission at zero bias between two semi-infinite perfect crystals, from plane-wave PAW DFT in our DFT code, in r²SCAN, PBEsol and LAK (the meta-GGA of Lebeda, Aschebrock and Kümmel), all on one structure. The junction's potential comes from a slab of 286 atoms, with about 15 Å or more of each crystal, k-points that span 38 Å or more, a Gaussian smearing of 0.1 eV and no search for lower electronic states. Each crystal's potential comes from a bulk run of its own. The plane waves fade out smoothly around 450 eV in r²SCAN, 360 eV in PBEsol and 570 eV in LAK. The conductance per area, G, is averaged over the electrons' energies at 300 K, with the atoms at rest, and is summed over 401 inequivalent k-points in r²SCAN, which the program refined. With G₁ and G₂ the perfect crystals' ballistic conductances, the specific resistance is 1/G − (1/G₁ + 1/G₂)/2, a formula that takes the arriving electrons' directions to be randomised. 1 fΩ m² is 10⁻¹⁵ Ω m². In r²SCAN, PBEsol and LAK we left out the program's second self-consistent run, at 300 K and on refined k-points.", "structure_found_by": "The clean boundary is flat, ordered and at 0 K. 1,323 trials on interatomic potentials, ranked by the learned potential PET-MAD, proposed its forms. r²SCAN relaxed the best in a periodic bicrystal, whose boundaries are about 14 Å apart, and this is the lowest that ended soundly, or the simplest that ties with it. It was then set between two perfect crystals at r²SCAN's lattice, which were held at the offset of that bicrystal's grains, and r²SCAN relaxed the 26 Å between them again, in a slab with about 7 Å or more of each.", "tests": "On 15 ordered grain boundaries in 11 conductors, 25 Å of each crystal in the slab changed the resistance by at most 0.5%. Relaxing a region about 10 Å thicker around each of those boundaries changed its resistance by at most 2%. As a second code, SIESTA with TBtrans repeated 200 of our smaller ordered boundaries in PBEsol, on the same structures and by the same formula. Of those, 95 had a guest, and 183 were drawn at random. It gave no result on 2 more. Our DFT code's whole resistance differed from SIESTA's by a median 1.3%, and by at most 20%.", "lab_check": "This method missed its lab check. As a share of what measured polycrystals show for each boundary crossed, which is itself uncertain by up to twofold, the median resistance of clean coincidence boundaries was about 90% in Al, 20% in Cu and 20% in Ni. Against less certain measurements it was about 50% in Au and 80% in Mo. Aluminium's coherent twin resisted 9 times as much as in its one measurement, in each of two programs. Earlier studies by this method missed too, as real boundaries in bulk metals resisted more than the calculated ones.", "results": {"r²SCAN": {"specific_resistance_fOhm_m2": 0.196, "conductance_per_fOhm_m2": 0.9397, "perfect_crystal's_ballistic_conductance_per_fOhm_m2": {"lower grain": 1.17, "upper grain": 1.13}, "percent_of_channels_reflected": {"lower grain": 19.8, "upper grain": 17.1}, "percent_that_must_reflect_for_want_of_a_channel_at_the_same_wavevector_of_this_cell": {"lower grain": 6.0, "upper grain": 3.0}, "program's_estimate_of_the_k_sum's_error_in_the_conductance_percent": 0.4}, "PBEsol": {"specific_resistance_fOhm_m2": 0.194, "conductance_per_fOhm_m2": 0.9433, "perfect_crystal's_ballistic_conductance_per_fOhm_m2": {"lower grain": 1.17, "upper grain": 1.14}, "percent_of_channels_reflected": {"lower grain": 19.6, "upper grain": 17.0}, "percent_that_must_reflect_for_want_of_a_channel_at_the_same_wavevector_of_this_cell": {"lower grain": 6.0, "upper grain": 3.0}, "program's_estimate_of_the_k_sum's_error_in_the_conductance_percent": 0.4}, "LAK": {"specific_resistance_fOhm_m2": 0.201, "conductance_per_fOhm_m2": 0.9338, "perfect_crystal's_ballistic_conductance_per_fOhm_m2": {"lower grain": 1.17, "upper grain": 1.13}, "percent_of_channels_reflected": {"lower grain": 20.1, "upper grain": 17.4}, "percent_that_must_reflect_for_want_of_a_channel_at_the_same_wavevector_of_this_cell": {"lower grain": 6.0, "upper grain": 3.0}, "program's_estimate_of_the_k_sum's_error_in_the_conductance_percent": 0.4}}, "range_across_methods_as_percent_of_their_mean": 3.4, "resistivity_that_one_such_boundary_across_a_line_every_10_nm_would_add_uOhm_cm": {"r²SCAN": 1.96, "PBEsol": 1.94, "LAK": 2.01}, "the_boundary": {"about": "In r²SCAN, for the clean boundary in the periodic bicrystal. A bond joins atoms within 3.05 Å. An atom is disturbed if its neighbours lie, as a root mean square, over a tenth of the shortest bond from their places in either grain.", "lattice_constants_A": [3.576, 3.576, 3.576], "energy_J_m2": 1.066, "excess_volume_A3_per_A2": 0.32, "repeat's_area_A2": 58.9, "the_boundary's_plane_is": "no mirror or glide plane", "disturbed_atoms_per_nm2": 35.6, "net_bonds_missing_per_nm2": 22.1, "shortest_distances_A": {"bicrystal": {"Cu–Cu": 2.28}, "bulk": {"Cu–Cu": 2.53}}}, "its_electrons": {"method": "r²SCAN", "percent_reflected_at_0.15_eV_below_the_Fermi_level_at_it_and_0.15_eV_above": [18, 19, 19], "least_and_most_Bader_charge_e": {"between_the_crystals": {"Cu": [-0.1, 0.13]}, "in_the_lower_crystal": {"Cu": 0.0}}}, "structure": {"repeat_in_the_plane_A": [[3.5757, 0.0, 0.0], [-1.7878, 16.483, 0.0]], "lower_crystal": {"fills_the_heights_below_A": 0.237, "vectors_A": [[-3.5757, 0.0, 0.0], [-1.7878, -16.483, 0.0], [0.0, -2.5209, 0.1939]], "atoms_A": [["Cu", -0.894, 9.502, 6.151]]}, "atoms_between_A": [["Cu", 0.894, 2.717, 0.332], ["Cu", 0.894, 0.196, 0.526], ["Cu", -0.894, 14.157, 0.716], ["Cu", -0.894, 11.635, 0.91], ["Cu", -0.894, 9.113, 1.113], ["Cu", 2.682, 6.593, 1.31], ["Cu", 2.682, 4.075, 1.503], ["Cu", 2.682, 1.555, 1.692], ["Cu", 0.894, 15.515, 1.882], ["Cu", 0.894, 12.992, 2.075], ["Cu", 0.894, 10.469, 2.268], ["Cu", 0.894, 7.95, 2.472], ["Cu", 0.894, 5.432, 2.668], ["Cu", 0.894, 2.913, 2.856], ["Cu", 0.894, 0.392, 3.046], ["Cu", -0.894, 14.352, 3.234], ["Cu", -0.894, 11.828, 3.427], ["Cu", -0.894, 9.306, 3.637], ["Cu", 2.682, 6.79, 3.84], ["Cu", 2.682, 4.271, 4.031], ["Cu", 2.682, 1.752, 4.216], ["Cu", 0.894, 15.713, 4.4], ["Cu", 0.894, 13.188, 4.591], ["Cu", 0.894, 10.664, 4.783], ["Cu", 0.894, 8.145, 5.003], ["Cu", 0.894, 5.63, 5.196], ["Cu", 0.894, 3.11, 5.382], ["Cu", 0.894, 0.589, 5.567], ["Cu", -0.894, 14.548, 5.748], ["Cu", -0.894, 12.024, 5.942], ["Cu", -0.894, 9.5, 6.16], ["Cu", 2.682, 6.986, 6.373], ["Cu", 2.682, 4.469, 6.557], ["Cu", 2.682, 1.947, 6.737], ["Cu", 0.894, 15.909, 6.917], ["Cu", 0.894, 13.384, 7.107], ["Cu", 0.894, 10.857, 7.291], ["Cu", 0.894, 8.341, 7.538], ["Cu", 0.894, 5.825, 7.728], ["Cu", 0.894, 3.306, 7.904], ["Cu", 0.894, 0.782, 8.092], ["Cu", -0.894, 14.745, 8.257], ["Cu", -0.894, 12.225, 8.454], ["Cu", -0.894, 9.689, 8.687], ["Cu", 2.682, 7.183, 8.909], ["Cu", 2.682, 4.66, 9.085], ["Cu", 2.682, 2.141, 9.251], ["Cu", 0.894, 16.11, 9.44], ["Cu", 0.894, 13.58, 9.634], ["Cu", 0.894, 11.049, 9.765], ["Cu", 0.894, 8.536, 10.088], ["Cu", 0.894, 6.018, 10.246], ["Cu", 0.894, 3.505, 10.431], ["Cu", 0.894, 0.979, 10.632], ["Cu", -0.894, 14.933, 10.74], ["Cu", -0.894, 12.447, 10.976], ["Cu", -0.894, 9.872, 11.246], ["Cu", 2.682, 7.37, 11.467], ["Cu", 2.682, 4.851, 11.629], ["Cu", 2.682, 2.328, 11.736], ["Cu", 0.894, 16.331, 11.968], ["Cu", 0.894, 11.276, 12.146], ["Cu", 0.894, 13.732, 12.252], ["Cu", 0.894, 8.678, 12.625], ["Cu", 0.894, 6.165, 12.716], ["Cu", 0.894, 3.775, 12.962], ["Cu", -0.894, 15.155, 13.108], ["Cu", 0.894, 1.151, 13.303], ["Cu", -0.894, 12.336, 13.594], ["Cu", 2.682, 2.668, 14.072], ["Cu", 0.894, 10.484, 14.279], ["Cu", -0.894, 8.744, 14.358], ["Cu", 0.894, 16.131, 14.559], ["Cu", 2.682, 5.201, 14.639], ["Cu", 0.894, 7.085, 14.822], ["Cu", -0.894, 14.303, 15.215], ["Cu", 0.894, 12.643, 15.409], ["Cu", 0.894, 3.436, 15.514], ["Cu", -0.894, 10.895, 15.852], ["Cu", 2.682, 1.649, 16.118], ["Cu", 0.894, 9.088, 16.232], ["Cu", 0.894, -0.001, 16.349], ["Cu", 2.682, 7.311, 16.499], ["Cu", 0.894, 5.584, 16.769], ["Cu", 0.894, 14.764, 16.817], ["Cu", 2.682, 3.897, 17.206], ["Cu", -0.894, 12.972, 17.23], ["Cu", 0.894, 11.229, 17.568], ["Cu", 0.894, 2.143, 17.731], ["Cu", -0.894, 9.455, 17.931], ["Cu", 2.682, 0.372, 18.172], ["Cu", 0.894, 7.686, 18.278], ["Cu", -0.894, 15.124, 18.541], ["Cu", 2.682, 5.977, 18.617], ["Cu", 0.894, 4.283, 19.002], ["Cu", 0.894, 13.365, 18.932], ["Cu", -0.894, 11.592, 19.311], ["Cu", 2.682, 2.55, 19.439], ["Cu", 0.894, 9.836, 19.669], ["Cu", 0.894, 0.787, 19.873], ["Cu", 2.682, 8.094, 20.041], ["Cu", 0.894, 15.503, 20.278], ["Cu", 0.894, 6.371, 20.416], ["Cu", -0.894, 13.745, 20.655], ["Cu", 2.682, 4.657, 20.789], ["Cu", 0.894, 11.986, 21.036], ["Cu", 0.894, 2.925, 21.184], ["Cu", -0.894, 10.233, 21.417], ["Cu", 2.682, 1.174, 21.592], ["Cu", 0.894, 8.497, 21.796], ["Cu", -0.894, 15.895, 21.997], ["Cu", 2.682, 6.764, 22.177], ["Cu", 0.894, 14.134, 22.388], ["Cu", 0.894, 5.031, 22.558], ["Cu", -0.894, 12.383, 22.774], ["Cu", 2.682, 3.298, 22.939], ["Cu", 0.894, 10.636, 23.158], ["Cu", 0.894, 1.552, 23.333], ["Cu", -0.894, 8.892, 23.549], ["Cu", 0.894, 16.282, 23.73], ["Cu", 0.894, 7.154, 23.93], ["Cu", -0.894, 14.528, 24.122], ["Cu", 2.682, 5.413, 24.313], ["Cu", 0.894, 12.777, 24.514], ["Cu", 0.894, 3.672, 24.698], ["Cu", -0.894, 11.032, 24.899], ["Cu", 2.682, 1.931, 25.081], ["Cu", 0.894, 9.288, 25.289], ["Cu", 0.894, 0.183, 25.477], ["Cu", 2.682, 7.543, 25.679], ["Cu", 0.894, 14.918, 25.862], ["Cu", 0.894, 5.8, 26.059]], "upper_crystal": {"fills_the_heights_above_A": 26.157, "vectors_A": [[-3.5757, 0.0, 0.0], [1.7878, -16.483, 0.0], [-1.7878, 7.3688, 0.1939]], "atoms_A": [["Cu", -0.894, 8.129, 20.048]]}}, "run_times": ["r²SCAN relaxation between two leads, in our DFT code (204 atoms): 363 s on 32 vCPUs (Intel Xeon).", "r²SCAN transmission in our DFT code (286 atoms): 6,746 s on 32 vCPUs (Intel Xeon).", "PBEsol transmission in our DFT code (286 atoms): 7,662 s on 32 vCPUs (Intel Xeon).", "LAK transmission in our DFT code, in which at least one calculation stopped for want of memory (286 atoms): 1,276 s on 32 vCPUs (Intel Xeon).", "LAK transmission in our DFT code (286 atoms): 356 s on one H100."]}